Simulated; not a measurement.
{"formula": "PbBr2", "space_group": "Pnma", "property": "a U for most anions' p and metals' d shells, and the gap", "method": {"name": "ACBN0, starting from the crystal as relaxed in r²SCAN+rVV10", "program": "Octopus 16.4; Quantum ESPRESSO 7.5", "run_in": "PBEsol+U by ACBN0", "as_run": ["Octopus calculated a U, less its J, for each shell below, from its own orbitals and occupations by ACBN0, self-consistently in PBEsol, without spin or spin–orbit coupling and with no atom moved."], "by_quantity": ["band gap: PBEsol with ACBN0's U's"], "in_general": "ACBN0 gives most anions' p shells and most metals' filled or filling d shells a U, from their Hartree–Fock energy, self-consistently in PBEsol without spin–orbit coupling. Its orbitals aren't orthogonalised, which can change gaps by 1 eV. A magnet starts from its ground state's order, and its orbitals' states aren't searched. On 67 crystals, four magnetic, our tests missed measured gaps by 0.5 eV on average, and by up to 2.4. Octopus calculates the U's and the bands, and Quantum ESPRESSO checks the gap with the same U's. Our own scripts read the gaps from them."}, "notes": ["Octopus calculated a U, less its J, for each shell below, from its own orbitals and occupations by ACBN0, self-consistently in PBEsol, without spin or spin–orbit coupling and with no atom moved.", "The band edges were sought on the k-mesh, and at the ground state's own edges and nearest valleys."], "values": {"band_gap_by_ACBN0_in_eV": 4.3, "mean_U_of_the_most_electronegative_anion's_p_shell_by_ACBN0_in_eV": 5.0}, "structure": {"cell": {"a": 8.004, "b": 4.725, "c": 9.581}, "sites": [["Pb", "4c", 0.2344, 0.25, 0.0895], ["Br", "4c", 0.0172, 0.25, 0.8384], ["Br", "4c", 0.1419, 0.25, 0.4206]], "relaxed_in": "r²SCAN+rVV10", "starting_structure": "a measured one from the Crystallography Open Database"}, "notes_on_the_results": {"notes": ["Hubbard U: Pb 5d 14.68, Br1 4p 5.01 and Br2 4p 5.04 eV. No other shell gets one. A state counts towards a U by its share on that shell, so the U is smaller, often by half, where the shell's band mixes with another.", "Band gap: those U's give 4.30 eV (Quantum ESPRESSO, which checks it, gives 4.32 eV). It is indirect, and the least direct one is 4.41 eV. In plain PBEsol, on the same structure, the gap is 3.01 eV."]}, "run_times": {"this_calculation": ["Octopus, PBEsol ACBN0 self-consistent DFT+U ground state with a second run without U (12 atoms, 16 k-points, 28×48×56 real-space grid): 19 min on 16 vCPUs (Intel Xeon)."]}}